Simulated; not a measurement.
{"formula": "C5H5AgN2O2", "space_group": "P2_1/c", "property": "spin–orbit splittings at the band edges", "method": {"name": "r²SCAN with spin–orbit coupling", "program": "dft", "known_error": "In our tests on 11 semiconductors with no atom heavier than tellurium, r²SCAN's split-off energies were typically 5% under the measured ones (in Carrier and Wei, arXiv:cond-mat/0403409), while its gaps are usually too narrow, and its spin splittings have had only one test against measurement (Sakano et al., arXiv:1205.3005)."}, "notes": ["The bands, and so the gap, were made self-consistent with spin–orbit coupling, with no atom moved.", "The crystal has an inversion, which with time reversal keeps every level twofold, so no band's spins are split.", "Coordinates of k are in the reciprocal axes of the conventional cell.", "The remaining notes are on the crystal's structure and ground state.", "r²SCAN+rVV10 puts Cu's and Ag's filled d levels too high, so such a compound's gap is typically 0.6 to 1.1 eV too narrow, and can close."], "structure": {"cell": {"a": 8.818, "b": 12.943, "c": 5.13, "beta": 105.57}, "sites": [["Ag", "4e", 0.2286, 0.1875, 0.312], ["C", "4e", 0.0097, 0.1281, 0.8155], ["C", "4e", 0.1296, 0.5947, 0.9143], ["C", "4e", 0.339, 0.5707, 0.6673], ["C", "4e", 0.4048, 0.6582, 0.0484], ["C", "4e", 0.4948, 0.5969, 0.7277], ["O", "4e", 0.012, 0.6601, 0.4652], ["O", "4e", 0.1415, 0.1193, 0.7667], ["N", "4e", 0.2839, 0.6105, 0.8722], ["N", "4e", 0.4654, 0.1515, 0.5337], ["H", "4e", 0.1158, 0.5124, 0.9535], ["H", "4e", 0.1237, 0.6366, 0.0959], ["H", "4e", 0.2631, 0.5279, 0.503], ["H", "4e", 0.394, 0.694, 0.232], ["H", "4e", 0.4194, 0.0831, 0.8834]], "relaxed_in": "r²SCAN+rVV10", "starting_structure": "a measured one from the Crystallography Open Database"}, "values": {"r²SCAN_gap_without_the_coupling_eV": 3.85, "r²SCAN_gap_with_the_coupling_eV": 3.82, "valence_top_at": "near k = (0, 0.5, 0.33)", "conduction_bottom_at": "zone-boundary point k = (0.5, 0, 0)", "valence_spin_splitting_meV": 0, "valence_spin_splitting_coefficient_α_eV_Å": 0, "conduction_spin_splitting_meV": 0, "conduction_spin_splitting_coefficient_α_eV_Å": 0}, "ground_state": {"method": "r²SCAN+rVV10", "program": "dft", "energy_above_hull_meV_per_atom": 234, "magnetic_order": "none"}, "notes_on_the_results": {"notes": ["Without the coupling, neither edge is a threefold level that lies clear of the other bands, so no split-off energy is given.", "The remaining notes are on the crystal's structure and ground state.", "Its volume ends 6% smaller than in the measured structure from which it began. The calculation leaves out thermal and zero-point expansion."]}, "run_times": {"this_property": ["r²SCAN single point, 2 runs (60 atoms): 13 s (16 k-points) and 21 s (80 k-points) on 16 vCPUs (AMD EPYC).", "r²SCAN single point with band energies, 3 runs (60 atoms, 16 k-points): from 13 s (bands at 10 k-points) to 23 s (bands at 56 k-points) on 16 vCPUs (AMD EPYC), summing to 55 s.", "r²SCAN+SOC single point with band energies (60 atoms, 16 k-points, with a search for the band edges over many further k-points): 30 s on 16 vCPUs (AMD EPYC).", "Together these used 32 vCPU-minutes."]}}